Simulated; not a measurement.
{"formula": "Yb2CoIr3", "space_group": "R-3m", "property": "relaxed structure and formation energy", "method": {"name": "r²SCAN", "program": "our DFT code", "known_error": "On magnetic metals in our tests, it missed measured formation enthalpies by 0.08 eV per atom and volumes by 2% on average. Its competing phases and elements may have used any of our builds. Put on one zero, their energies agreed within 0.13 meV per atom in nine of ten, but about one magnetic run in fifty ended in another state."}, "notes": ["A learned potential took the relaxation's first steps, and DFT finished it. No distortion of lower symmetry was looked for, except any that an order of spins or orbitals brings, so the crystal may be unstable against one.", "The values with spin–orbit coupling rest on a further run, with no atom moved and the spins started along c. All the others leave it out. In our tests on six compounds, our DFT code and VASP differed by 0.01 eV per atom on average in the coupling's effect on the formation energy.", "The hull is built from a list of measured and predicted phases of these elements, in the same method. Most of those were relaxed by a learned potential and then loosely by DFT, which in a few left the potential's cell as it was.", "In our tests the cohesive energies of 22 transition metals missed by 0.4 eV per atom on average, and a compound carries its elements' errors in proportion.", "The states at the Fermi level are averaged over about 0.1 eV.", "Our list of phases has no other structure of this formula, so none was compared.", "r²SCAN binds trivalent Yb too weakly, by about 0.6 eV for each Yb atom beyond its usual error, and divalent YbCl₂ by 0.4, in our tests against measurement. It also puts Yb's filled 4f levels too high, which narrows the gap of a compound of divalent Yb or closes it. r²SCAN puts the magnetic metals Cr, Fe and Co too low in energy beside many of their compounds, so one that has been made can seem unstable, most of all where that element is among its competing phases. In our tests, the formation energies of CoSb, Co₂P, Zr₂Co, HfCo₂, FeGe, FeSi and Cr₃Si lay about 0.1 to 0.2 eV per atom above measured ones, but those of Pt's alloys with Cr or Fe (CrPt₃, FePt, FePt₃ and Fe₃Pt) lay about as far below.", "r²SCAN can give a metal moments that are too large, or that the real one lacks, and can choose the wrong order."], "caution": "Some of these results are doubtful; see the notes after them.", "structure": {"cell": {"a": 5.346, "c": 12.293}, "sites": [["Yb", "6c", 0, 0, 0.3746], ["Co", "3a", 0, 0, 0], ["Ir", "9d", 0.5, 0, 0.5]], "relaxed_in": "r²SCAN", "before_relaxation": {"source": "a guess, made by putting other elements into another crystal's structure, and relaxing or resizing it with learned potentials", "space_group": "R-3m", "cell": {"a": 5.314, "c": 12.394}, "sites": [["Yb", "6c", 0, 0, 0.3754], ["Co", "3a", 0, 0, 0], ["Ir", "9d", 0.5, 0, 0.5]]}}, "values": {"formation_energy_eV_per_atom": -0.615, "energy_above_hull_meV_per_atom": 0, "cohesive_energy_eV_per_atom": 5.64, "band_gap_eV": 0.0, "states_at_fermi_level_per_eV_per_atom": 1.67, "unenhanced_sommerfeld_coefficient_mJ_per_K2_per_mol_of_atoms": 3.93, "density_g_per_cm3": 16.07, "volume_Å3_per_atom": 16.9, "magnetic_order": "ferromagnetic", "kind_of_order_is_decided_in_this_method": false, "net_moment_μB_per_formula_unit": 2.44, "formation_energy_with_spin_orbit_eV_per_atom": -0.66, "band_gap_with_spin_orbit_eV": 0.0, "states_at_fermi_level_with_spin_orbit_per_eV_per_atom": 2.63, "dimensions_of_bonding": 3, "is_polar": false, "nearest_neighbours_Å": {"Co–Ir": 2.57, "Yb–Ir": 2.99}, "neighbours": {"Yb": "9 Ir (3 at 2.99 and 6 at 3.09 Å), 4 Yb (1 at 3.08 and 3 at 3.25 Å) and 3 Co at 3.13 Å", "Co": "6 Ir at 2.57 Å and 6 Yb at 3.13 Å [icosahedron]", "Ir": "2 Co at 2.57 Å, 4 Ir at 2.67 Å and 6 Yb (2 at 2.99 and 4 at 3.09 Å) [icosahedron]"}, "lowest_mixture_of_other_formulas": [{"formula": "YbIr2", "space_group": "Fd-3m", "share_of_atoms": 0.5, "formation_energy_eV_per_atom": -0.729, "structure_is_from": "the Materials Project"}, {"formula": "YbCoIr", "space_group": "Imma", "share_of_atoms": 0.5, "formation_energy_eV_per_atom": -0.477, "structure_is_by_analogy": true}], "energy_above_that_mixture_meV_per_atom": -12}, "notes_on_the_results": {"notes": ["The formation energy is relative to fcc Yb, ferromagnetic fcc Co (lower in r²SCAN than its usual form) and fcc Ir.", "The relaxed crystal is itself among the listed phases, one built by analogy with a form of Y₂NiIr₃.", "The magnetic order is undecided, since the lowest states are too close to rank with confidence.", "Spin–orbit coupling's change in the states at the Fermi level is so large that it may come from a sharp peak in the density of states, and is then unreliable."]}, "run_times": {"relaxation_and_ground_state": ["The learned potential PET-OMat, first guess at the structure, which DFT may not use (6 atoms): 8 s on 4 vCPUs (AMD EPYC).", "Our DFT code, r²SCAN single point, 2 runs (6 atoms): 10 s (8×8×8 k-mesh, light settings) and 11 s (108 k-points, spin-polarised) on 4 vCPUs (Intel Xeon).", "Our DFT code, r²SCAN single point, 5 runs (spin-polarised): from 27 s (12 atoms, 256 k-points, light settings) to 8.6 min (24 atoms, 256 k-points) on 16 vCPUs (Intel Xeon), summing to 12 min.", "Our DFT code, r²SCAN relaxation (6 atoms, 432 k-points, spin-polarised, 5 steps): 75 s on 16 vCPUs (Intel Xeon).", "Our DFT code, r²SCAN single point, 3 runs (spin-polarised): from 74 s (6 atoms, 8×8×8 k-mesh, light settings) to 2.3 min (6 atoms, 1,024 k-points) on 4 vCPUs (Intel Xeon), summing to 5.1 min.", "Our DFT code, r²SCAN relaxation, 2 runs (spin-polarised, 4 steps): 34 s (12 atoms, 192 k-points) and 2.4 min (24 atoms, 120 k-points) on 16 vCPUs (Intel Xeon).", "Our DFT code, r²SCAN single point with band energies (6 atoms, 1,024 k-points, bands at 247 k-points, spin-polarised): 52 s on 16 vCPUs (Intel Xeon).", "Our DFT code, r²SCAN single point with density of states (6 atoms, 6×6×6 k-mesh, 12×12×12 k-mesh for the density of states, spin-polarised): 27 s on 16 vCPUs (Intel Xeon).", "Our DFT code, r²SCAN+SOC single point with density of states (6 atoms, 6×6×6 k-mesh, 12×12×12 k-mesh for the density of states): 34 s on 16 vCPUs (Intel Xeon).", "Together these used 5.2 vCPU-hours."]}}